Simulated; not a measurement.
{"step": "Ru(cymene)(tmm)* + O* → Ru(cyclo[C(CH(CH3)2)CHCHC(CH2)CHCH])(tmm)* + OH*", "covered_by": "O*, 12 in the cell, or 7.5 a nm²", "abbreviations": {"tmm": "trimethylenemethane, C4H6", "cymene": "p-cymene, C10H14"}, "face": "Ru(0001)", "about": "Part of a network of reactions for the thermal atomic layer deposition of Ru on itself. The slab was cut from the crystal at rev-vdW-DF2's lattice (a = 2.711, c = 4.276 Å), and is 6.4 Å thick, with its lowest 50% of atoms held. In rev-vdW-DF2's tests of this slab with Cl, CO and an adatom, a finer k-mesh than the energies' moved an energy of adsorption by up to 0.01 eV (0.5%), a wider cell (where the site was the same) by 0.01 eV (0.6%), and more held layers by 0.07 eV (3.3%), where the percentages are of those energies' mean size.", "method": "Plane-wave PAW DFT in our DFT code. rev-vdW-DF2 made the structures and vibrations, from starts that learned potentials proposed, and r²SCAN+rVV10, optB88-vdW and RPBE are single points on those structures. optB88-vdW is close kin to rev-vdW-DF2, so their agreement shows little. RPBE has no dispersion, so it binds large fragments too weakly, to the slab and to each other. A star marks what is adsorbed. Energies are electronic, with no zero-point energy unless they say so. PET-MAD ran with D3 dispersion. The slab is Ru100, with its lowest 50 atoms held, in a cell of 1.59 nm² by 27.5 Å, with a dipole correction. Its k-mesh is 2×2 shifted for structures and 3×3 shifted for energies, which are extrapolated from a Gaussian smearing of 0.2 eV. Each energy had a search for lower electronic states. rev-vdW-DF2's also tested for a magnet, and the other methods have spin only where it found one. In a bond or a structure the slab's atoms are marked (s) and the layer's (l), and z is from the slab's highest atom under the layer alone. Atoms count as bonded within 1.22 times the sum of their covalent radii plus 0.1 Å, and hollows of different stacking aren't told apart. Wavenumbers are with the slab held still, so by the reduced mass the stretch of a bond to one of its atoms is too low, by up to about half where that atom is much the lighter. The layer is held still too, so the stretch of a heavy atom's bond to one of its light atoms can be several times too low. The layer's copies are spectators, and whatever the equation names is added to them. Every structure has that same count, which stay whole on the slab but are arranged anew, and its energy is taken against the layer alone, as its own search arranged it, which needn't be the lowest way. What is added can squeeze the spectators into the rest of a small cell, which can cost more than on a wide face at this coverage. Only a metal atom that is added, bare or in a complex, may bond to spectators, and not if one of its ligands is their like. Any other bond to one counts as another species, and so as another step. Whether such a layer would form, or last at a process's temperature, isn't tested here. Each reactant and product is at its lowest found, in a cell of its own with the whole layer. But Ru(cymene)(tmm)* was sought by landing the free molecule, so a lower form may lie behind a barrier. A path may pass through such a form, and the values still count from the given one.", "the_layer_alone_in_rev-vdW-DF2": {"copies_by_their_bonds": {"O to 3 Ru": 12}}, "search": "The learned potential PET-MAD began 18 scans and 40 guesses with the bonds half made, tried tops in 112 further arrangements of the spectators, and refined the lowest. DFT tried 3 of its lowest paths, and a lower one may exist. Moves between sites, of the spectators too, are taken to be faster than the step.", "known_errors": ["Against 15 barriers of small molecules on Ru, Rh, Ir and NiAl, derived from measurements (three are those of functionals that match molecular beams, one of them RPBE), the mean absolute error was 0.41 eV (46% of the mean size) in rev-vdW-DF2, 0.50 (55%) in r²SCAN+rVV10, 0.35 (39%) in optB88-vdW and 0.16 (18%) in RPBE. On average rev-vdW-DF2 put the 7 from the gas 0.56 eV (77%) too low, the 5 splittings on the surface 0.29 eV (31%) too low and the 3 recombinations 0.28 eV (22%) too high. In rev-vdW-DF2, 29 differences between them of over 0.2 eV (0.87 on average) were 58% off, and 86% had the right sign. So rev-vdW-DF2 missed our pass mark (0.2 eV and 25%, with differences under 50% off and 85% right in sign). RPBE met it. Trends between faces are barely tested. No measured case had a halogen, a precursor or a large ligand, or was on Mo or a silicide.", "In all 26 whole reactions that were checked against tabulated enthalpies (of metal halides, carbonyls and RuO₄), all four methods put the way from the gaseous precursor to the film too far uphill, by a mean 1.6 to 1.9 eV a molecule (47% to 57% of the mean size). Their spread doesn't show this error, and how it's shared among the steps is unknown.", "That check is of clean faces. Among spectators only two values were checked, water's binding among O on Ru and CO's barrier to burning among O on Rh (with 0.44 of a layer, against the measured 0.5), and the mean absolute error was 0.18 eV (20% of the mean size) in rev-vdW-DF2, 0.33 (37%) in r²SCAN+rVV10, 0.18 (21%) in optB88-vdW and 0.27 (30%) in RPBE. These are too few for a pass.", "A lower arrangement may exist. A fragment that is no step's reactant has seldom had such a start.", "Of 161 random states and tops on covered faces, a search twice as long from another seed found one lower by over 0.1 eV for 29 (18%), by 1.12 eV at most, and only a higher one for 25. It found one for 1 of the 2 that had none.", "In 14 random cases with no spin in the narrower cells, VASP's r²SCAN+rVV10 gave the saddles' heights over their two ends within 0.008 eV of this program's on average (1.0% of their mean size), and 0.04 eV at worst."], "outcome": "The top is a saddle that was converged on DFT's forces, with a negative curvature along its mode. DFT relaxations from its two sides gave the structures before and after it. Those could stop at 0.05 eV/Å, so either may be a shelf and no true minimum.", "top_above_the_reactants_eV": {"covered": {"rev-vdW-DF2": 1.49, "r²SCAN+rVV10": 1.47, "optB88-vdW": 1.54, "RPBE": 1.65, "range": "0.18 eV, 12% of their mean size (0.07 eV without RPBE)"}, "clean": {"rev-vdW-DF2": 1.41, "r²SCAN+rVV10": 1.49, "optB88-vdW": 1.49, "RPBE": 1.47}}, "rise_of_the_top_from_the_clean_face_eV": {"rev-vdW-DF2": 1.03, "r²SCAN+rVV10": 1.18, "optB88-vdW": 0.8, "RPBE": 0.19, "range": "0.99 eV, 124% of their mean size (0.38 eV without RPBE)", "signs": "agree"}, "rates": {"about": "By transition-state theory, at kT/h over the highest in free energy of the top and the two sides, with no tunnelling, diffusion or count of equivalent paths. Where two fragments meet, a constant is per site, and is to be multiplied by both coverages. The adsorbate's atoms vibrate harmonically on a rigid slab, with imaginary modes and those under 50 cm⁻¹ raised to that, which understates the entropy of what is loosely bound. They leave out the layer's own vibrations and the entropy of its arrangements. The products apart have no energy here, so no rise to them is counted.", "°C": [200, 300, 400], "forward": {"rev-vdW-DF2_zero_point_change_to_the_top_eV": -0.1, "rev-vdW-DF2_prefactor_over_the_top_at_300_°C_per_s": "5.1e+11", "log10_rate_constant_per_s": {"rev-vdW-DF2": [-3.1, -0.5, 1.3], "r²SCAN+rVV10": [-2.9, -0.4, 1.4], "optB88-vdW": [-3.7, -1.0, 0.9], "RPBE": [-4.8, -1.9, 0.1], "range": [1.9, 1.5, 1.3], "range_without_RPBE": [0.8, 0.6, 0.5]}}}, "in_rev-vdW-DF2": {"apart": {"Ru(cymene)(tmm)*": "C to 1 Ru (×2)", "O*": "O to 3 Ru"}, "along_the_path": {"before": {"eV_against_the_top_on_the_structures_mesh": -1.41, "parting_C12–H14_Å": 1.1, "forming_H14–O36_Å": 2.63, "bonded": "C to 1 Ru (×2); H to 1 Ru; O to 3 Ru"}, "top": {"eV_against_the_top_on_the_structures_mesh": 0.0, "parting_C12–H14_Å": 1.7, "forming_H14–O36_Å": 1.06, "bonded": "C to 1 Ru (×2); O to 3 Ru"}, "after": {"eV_against_the_top_on_the_structures_mesh": -0.01, "parting_C12–H14_Å": 1.97, "forming_H14–O36_Å": 1.01, "bonded": "C to 1 Ru (×2); O to 3 Ru"}}, "at_the_top": {"bonds_to_the_slab_Å": {"C6–Ru(s)": [2.18], "C9–Ru(s)": [2.19], "O36–Ru(s)": [2.08, 2.16, 2.17]}, "own_bonds_Å": {"Ru1–C2": 2.25, "Ru1–C5": 2.05, "C2–C5": 1.41, "Ru1–C6": 2.35, "C5–C6": 1.47, "C6–H7": 1.16, "Ru1–C9": 2.45, "C5–C9": 1.47, "Ru1–C16": 2.51, "C12–C16": 1.39, "Ru1–C17": 2.31, "C16–C17": 1.45, "Ru1–C19": 2.19, "C17–C19": 1.41, "Ru1–C21": 2.16, "C19–C21": 1.43, "C21–C22": 1.51, "C22–C24": 1.53, "C22–C28": 1.54, "Ru1–C32": 2.15, "C21–C32": 1.44, "Ru1–C34": 2.2, "C16–C34": 1.46, "C32–C34": 1.42}, "bader_charge_e": -0.34, "bader_charges_e": {"Ru1": 0.7, "C2": -0.1, "C5": -0.11, "C6": -0.26, "C9": -0.24, "C12": -0.15, "C16": 0.0, "C17": -0.1, "C19": -0.08, "C21": -0.07, "C22": 0.09, "C24": 0.03, "C28": 0.03, "C32": -0.08, "C34": -0.1, "O36": -1.03}, "work_function_eV": {"the_layer_alone": 6.06, "with_it": 4.25}, "wavenumbers_cm-1": "124i 28 36 54 64 65 84 100 132 160 179 193 238 240 252 260 287 293 298 315 319 329 349 366 405 422 431 462 468 492 514 521 559 580 610 620 651 666 689 694 713 750 806 841 854 868 872 891 901 905 926 933 935 937 943 961 971 980 991 1039 1048 1080 1086 1097 1133 1153 1198 1261 1273 1283 1285 1301 1304 1330 1348 1356 1374 1384 1396 1424 1435 1437 1443 1454 1459 1462 1483 1514 2019 2464 2663 2917 2941 2952 3007 3012 3014 3021 3029 3036 3041 3042 3075 3087 3087 3097 3125 3135", "to_the_nearest_spectators_Å": ["H8–O(l) 2.36", "H18–O(l) 2.43", "H10–O(l) 2.57"], "structure_Å": "Ru1 0.00 0.00 3.84; C2 2.07 0.89 3.81; H3 2.08 1.92 4.16; H4 2.85 0.23 4.20; C5 1.48 0.59 2.56; C6 0.41 1.46 2.04; H7 -0.61 0.93 2.14; H8 0.38 2.47 2.46; C9 1.50 -0.80 2.07; H10 2.24 -1.45 2.55; H11 0.46 -1.25 2.13; C12 -1.59 -3.24 3.99; H13 -2.56 -3.47 3.57; H14 -1.19 -2.84 2.39; H15 -0.94 -4.08 4.25; C16 -1.36 -1.99 4.55; C17 -2.13 -0.83 4.16; H18 -2.90 -0.94 3.39; C19 -1.95 0.45 4.73; H20 -2.58 1.27 4.38; C21 -0.90 0.72 5.67; C22 -0.72 2.05 6.36; H23 0.35 2.13 6.63; C24 -1.08 3.25 5.48; H25 -0.52 3.24 4.53; H26 -2.15 3.28 5.24; H27 -0.83 4.18 6.00; C28 -1.54 2.05 7.66; H29 -2.62 1.97 7.44; H30 -1.37 2.99 8.22; H31 -1.26 1.21 8.31; C32 -0.02 -0.39 5.95; H33 0.85 -0.22 6.59; C34 -0.16 -1.64 5.30; H35 0.60 -2.40 5.46; O36 -1.07 -2.58 1.37; Ru(s) 0.17 1.40 -0.12; Ru(s) 1.50 -0.91 -0.12; Ru(s) -2.54 -3.29 -0.04; Ru(s) 0.16 -3.28 -0.14; Ru(s) -1.18 -0.98 -0.09; O(l) 0.13 4.44 1.18; O(l) -2.57 -0.19 1.11; O(l) 4.15 -2.50 1.19"}}, "notes": ["Some of the clean face's values are from a cell of another width."], "run_times": ["a search for a fragment's layers with the learned potential PET-MAD (137 atoms): 3,325 s on 16 vCPUs (AMD EPYC).", "anneals by molecular dynamics, and relaxations with a learned potential, and not DFT (112 atoms): 113 s on one shared H100.", "relaxations with a learned potential, and not DFT (112 atoms): 1 s on one shared H100.", "rev-vdW-DF2 relaxation of a slab in our DFT code, 4 runs (112 atoms): 83 to 99 s each on 16 vCPUs (AMD EPYC).", "rev-vdW-DF2 single point on a slab in our DFT code, with a search for lower electronic states, 3 runs (112 atoms): 66 to 700 s each on 16 vCPUs (AMD EPYC).", "a search for a fragment's poses with the learned potential PET-MAD (135 atoms): 1,266 s on 16 vCPUs (AMD EPYC).", "a search for a step's saddles with the learned potential PET-MAD, 2 runs (136 to 148 atoms): 3,328 to 3,405 s each on 16 vCPUs (AMD EPYC).", "a search for a fragment's poses among spectators with the learned potential PET-MAD (147 atoms): 687 s on 16 vCPUs (AMD EPYC).", "rev-vdW-DF2 search for a saddle and its ends in our DFT code, with the learned potential PET-MAD choosing the steps (148 atoms): 7,001 s on 16 vCPUs (AMD EPYC).", "r²SCAN+rVV10 single point on a slab in our DFT code, with a search for lower electronic states, 2 runs (112 to 148 atoms): 411 to 1,841 s each on 16 vCPUs (AMD EPYC, Intel Xeon).", "optB88-vdW single point on a slab in our DFT code, with a search for lower electronic states, 2 runs (112 to 148 atoms): 93 to 234 s each on 16 vCPUs (AMD EPYC, Intel Xeon).", "RPBE single point on a slab in our DFT code, with a search for lower electronic states, 2 runs (112 to 148 atoms): 111 to 232 s each on 16 vCPUs (AMD EPYC, Intel Xeon).", "a run of our DFT code that needed more memory (148 atoms): 344 s on 16 vCPUs (AMD EPYC).", "rev-vdW-DF2 single point on a slab in our DFT code, with a search for lower electronic states (148 atoms): 428 s on 32 vCPUs (AMD EPYC).", "rev-vdW-DF2 force constants of an adsorbate by finite differences in our DFT code, 6 runs (148 atoms): 1,212 to 2,972 s each on 16 vCPUs (AMD EPYC, Intel Xeon)."]}